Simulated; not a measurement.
{"formula": "C2H8Cl2N4O2Zn", "space_group": "P-1", "property": "orbital make-up of the electronic states", "method": {"name": "r²SCAN+rVV10, with Löwdin's projections of the states", "program": "our DFT code", "known_error": "In our tests on 61 crystals, our DFT code and VASP agreed within 0.05 eV on a centre and 1 point on a share nine times in ten, but another choice of orbitals often changes a share by 10 to 60% of itself, and typically moves a centre by 0.1 eV, or by 0.3 for an early metal's d and 0.7 for a metal's p."}, "notes": ["Our DFT code projects the states on free atoms' orbitals, made orthogonal by Löwdin's method, and our own script averages over energy, so counts and shares are approximate.", "A shell's centre is the mean energy of the middle 80% of its filled states, over all its element's atoms, and its marks are the means around their 10% and 90% points. Its count includes its share of the bonds, so a formally empty shell has one too.", "What a shell has below the lowest energy that is counted, as in the 2s bands of N, O and F, is left out, so its count can be short.", "In our tests against measurement (in arXiv:1505.05245 and arXiv:2007.11150), r²SCAN put the d states of Zn and Cd 1.6 to 3.2 eV too high.", "Energies are from the valence-band top, and states are counted down to −12 eV, or −17 for Zn 3d. A shell may have gaps between its marks, so its centre is a mean and needn't be a level. Weight in a distant band can pull a mark far out, and the centre too.", "The shares of the highest filled and the lowest empty state are means over any states that are degenerate with them. Those within 0.3 eV can differ, since a flatter band nearby can outweigh that state.", "The remaining notes are on the crystal's structure and ground state.", "In a crystal of molecules, the gap in r²SCAN+rVV10 was typically 35 to 45% narrower than by G₀W₀ in our tests."], "caution": "Some of these results are doubtful; see the notes after them.", "structure": {"cell": {"a": 6.121, "b": 6.697, "c": 11.218, "alpha": 88.82, "beta": 77.74, "gamma": 67.78}, "sites": [["Zn", "2i", 0.0223, 0.1561, 0.257], ["C", "2i", 0.3108, 0.3045, 0.0673], ["C", "2i", 0.4351, 0.482, 0.654], ["O", "2i", 0.1009, 0.3548, 0.1369], ["O", "2i", 0.3239, 0.6802, 0.6902], ["N", "2i", 0.3248, 0.3415, 0.6676], ["N", "2i", 0.3332, 0.3765, 0.9558], ["N", "2i", 0.3301, 0.5885, 0.3992], ["N", "2i", 0.4903, 0.8225, 0.8957], ["H", "2i", 0.1559, 0.3841, 0.7198], ["H", "2i", 0.1823, 0.4572, 0.9237], ["H", "2i", 0.2315, 0.7451, 0.4277], ["H", "2i", 0.2542, 0.4775, 0.4156], ["H", "2i", 0.3251, 0.8539, 0.9505], ["H", "2i", 0.4207, 0.1834, 0.6409], ["H", "2i", 0.5016, 0.1678, 0.1951], ["H", "2i", 0.4992, 0.3317, 0.8996], ["Cl", "2i", 0.0686, 0.8564, 0.1561], ["Cl", "2i", 0.2078, 0.133, 0.4114]], "relaxed_in": "r²SCAN+rVV10", "starting_structure": "a calculated one from the Materials Project"}, "values": {"filled_shells": {"Zn 3d": {"electrons_per_atom": 10.0, "centre_eV": -4.43, "lower_mark_eV": -5.3, "upper_mark_eV": -2.6}, "C 2p": {"electrons_per_atom": 1.6, "centre_eV": -5.95, "lower_mark_eV": -8.1, "upper_mark_eV": -4.1}, "O 2p": {"electrons_per_atom": 4.9, "centre_eV": -3.03, "lower_mark_eV": -7.4, "upper_mark_eV": -0.6}, "N 2p": {"electrons_per_atom": 4.2, "centre_eV": -4.75, "lower_mark_eV": -9.0, "upper_mark_eV": -0.2}, "H 1s": {"electrons_per_atom": 0.5, "centre_eV": -7.17, "lower_mark_eV": -9.8, "upper_mark_eV": -5.0}, "Cl 3p": {"electrons_per_atom": 5.7, "centre_eV": -1.18, "lower_mark_eV": -3.1, "upper_mark_eV": -0.4}}, "shares_within_0.3_eV_of_the_valence_band_top_percent": {"N 2p": 77, "Cl 3p": 16, "O 2p": 5, "Zn 3d": 1, "the rest": 1}, "shares_within_0.3_eV_of_the_conduction_band_bottom_percent": {"H 1s": 23, "Cl 3p": 6, "C 2p": 4, "N 2p": 3, "O 2p": 2, "the rest": 62}, "shares_of_the_highest_filled_state_percent": {"N 2p": 76, "Cl 3p": 19, "O 2p": 3, "Zn 3d": 1, "the rest": 1}, "shares_of_the_lowest_empty_state_percent": {"H 1s": 25, "Cl 3p": 5, "N 2p": 2, "C 2p": 2, "O 2p": 1, "the rest": 65}}, "ground_state": {"method": "r²SCAN+rVV10", "program": "our DFT code", "energy_above_hull_meV_per_atom": 25, "magnetic_order": "none"}, "notes_on_the_results": {"notes": ["The rest of the states lies in shells that aren't named, such as most elements' outer s, or in no orbital, as between the atoms. At the conduction-band bottom it is so large that the named shells are a poor description. Most metals' empty p shells aren't projected on, so their neighbours' counts and shares take in part of that weight."]}, "run_times": {"this_property": ["Our DFT code, r²SCAN+rVV10 single point with density of states (38 atoms, 60 k-points, 450-point k-mesh for the density of states): 1.7 min on 16 vCPUs (AMD EPYC)."]}}